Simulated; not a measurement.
{"material": "Pnma GeSe(100) on R-3m TlErS₂(0001)", "family": "junctions of semiconductors and insulators", "design": {"substrate": "TlErS2", "film": "GeSe", "fit": 1}, "method": "One abrupt interface between two stoichiometric slabs in vacuum, at 0 K, with the film strained to the substrate. Indices are on the axes of each space group's standard setting. Each crystal was relaxed beforehand in r²SCAN+rVV10 in VASP. The learned potential PET-MAD ranked its faces and endings, and with D3 chose the arrangement, and but for magnetic metals and some other magnets set the film's thinning and inner displacements and each slab's far face, which DFT holds as they are. r²SCAN+rVV10 in our DFT code (PAW, 480 eV, dipole correction) relaxed up to 6 Å on each side of the interface, and the same atoms of each slab alone, for up to three pairs of endings. The values are those of the pair with the highest work of separation less the cost of its two cuts, which is the potential's less what the bare slabs gain in DFT. Band edges are those of the unstrained bulk crystals in HSE06, plus any spin–orbit shift from r²SCAN in VASP, lined up by the atoms' potentials in each slab's middle, and followed to the interface along any field there.", "check_against_measurements": {"summary": "The valence offsets were compared with published measurements on 103 pairs, whatever face was measured, and the conduction offsets on 40, many of them derived from measured gaps. They were 0.91 and 0.93 eV off (root mean square). Half of the valence offsets were within 0.38 eV, but 19 missed by over 1 eV, and the worst by 3.9 eV. Sorted afterwards, those with a face that is said to be made neutral by a partly filled plane, or with a warning of a field, did no better than predicting no change, and those with a gap of over 6 eV were about 1.2 eV off. The work and the dipole are unchecked. About a fifth of the library was added after this comparison: most of its magnets, ordered alloys and semimetals, every crystal of over 24 atoms, and those with Pr, Nd or a noble gas.", "properties": {"valence offset": {"bar": "missed, with a mean error in a change of 0.92 eV, against a bar of 0.35 and 1.76 for predicting no change", "least_change_taken_as_resolved": "0.95 eV"}, "conduction offset": {"bar": "missed, with a mean error in a change of 0.70 eV, against a bar of 0.35 and 1.42 for predicting no change", "least_change_taken_as_resolved": "0.95 eV"}}}, "known_limit": "Where our DFT code holds a lanthanide's 4f shell in the core, it uses pslibrary's PAW files with an added f projector. That projector was set by agreement with VASP, so a repeat in VASP isn't wholly independent.", "warnings": ["The 4f electrons of Er are held in the core, as for a trivalent atom, by pslibrary's PAW files with an added f projector that was set by agreement with VASP.", "Nothing tests how far the two crystals would react in time, or whether this interface could be grown. Other faces, endings or oxygen contents can give very different values."], "caution": "Some of these results are doubtful; see the notes after them.", "substrate": {"formula": "TlErS2", "space_group": "R-3m", "lattice_lengths_A": [3.945, 3.945, 22.409], "face": "(0001)", "cells_in_the_ending": 2, "outer_planes_before_relaxing": "Tl, S₂ at 2.3 Å", "on_the_relaxed_bare_face": "each element's outermost atom lies at a depth of 0.0 Å for Tl, 1.8 Å for S and 3.3 Å for Er", "hse06_gap_eV": 1.81, "r2scan_rvv10_gap_without_spin_orbit_coupling_eV": 1.59, "spin_orbit_coupling_included": true, "bare_ionisation_energy_eV": 4.16, "bare_electron_affinity_eV": 2.35}, "film": {"formula": "GeSe", "space_group": "Pnma", "lattice_lengths_A": [10.904, 3.785, 4.571], "face": "(100)", "cells_in_the_ending": 1, "outer_planes_before_relaxing": "GeSe, GeSe at 2.6 Å", "on_the_relaxed_bare_face": "each element's outermost atom lies at a depth of 0.0 Å for Ge and 0.2 Å for Se", "note": "The lattice lengths are the unstrained crystal's, and the bare levels the strained film's.", "hse06_gap_eV": 1.33, "r2scan_rvv10_gap_without_spin_orbit_coupling_eV": 1.04, "spin_orbit_coupling_included": true, "bare_ionisation_energy_eV": 4.99, "bare_electron_affinity_eV": 3.66}, "fit": "3 cells of GeSe(100) on 4 of TlErS₂(0001), with [010] along [11-20], in 53.9 Å² and 108 atoms; the film is strained by +4.2% and −0.3% in the plane and −0.6% along its normal", "values": {"valence_offset_eV": -0.75, "conduction_offset_eV": -1.24, "work_of_separation_J_per_m2": 0.23, "shortest_distance_across_A": 3.28, "interface_dipole_eV": 0.07, "alignment": "staggered (type II), with the lower conduction edge in GeSe and the higher valence edge in TlErS₂"}, "standard_errors": {}, "definitions": {"valence_offset_eV": "The film's valence edge less the substrate's.", "conduction_offset_eV": "The film's conduction edge less the substrate's.", "work_of_separation_J_per_m2": "The energy to part the interface into two relaxed slabs, with the film still strained.", "shortest_distance_across_A": "The shortest distance between an atom of the substrate and one of the film.", "interface_dipole_eV": "How far joining raises the film's levels against the substrate's, from where a common vacuum level puts them."}, "search": ["the learned potential PET-MAD, with D3's dispersion, relaxed 32 placings, and has a work of separation of 0.25 J/m² for this one", "TlErS₂(0001) is made neutral by a partly filled outer plane, and ends, before relaxing and in 2 cells of its face, in Tl, S₂ at 2.3 Å", "GeSe ends, before relaxing and in one cell of its face, in GeSe, GeSe at 2.6 Å", "the potential has no spin, and was given Y in place of Er"], "other_endings": [], "bonding": "shortest distance across 3.28 Å (Ge–Tl, the film's atom first); contacts within 1.17 times their covalent radii and 0.7 Å of both atoms' shortest: none", "structure": {"cell_A": [[-1.973, 3.417, 0.0], [-11.836, -6.834, 0.0], [0.0, 0.0, 64.0]], "symbols": "Tl S S Er Er S S Tl Tl S S Er Er S S Tl Tl S S Er Er S S Tl Tl S S Er Er S S Tl Tl S S Er Er S S Tl Tl S S Er Er S S Tl Ge Se Se Ge Ge Se Se Ge Ge Se Se Ge Ge Se Se Ge Ge Se Se Ge Ge Se Se Ge Ge Se Se Ge Ge Se Se Ge Ge Se Se Ge Ge Se Se Ge Ge Se Se Ge Ge Se Se Ge Ge Se Se Ge Ge Se Se Ge Ge Se Se Ge", "substrate_atoms": 48, "positions_from_the_learned_potential_A": [[-4.04, -0.05, 7.35], [-5.89, -1.12, 9.28], [-2.01, -1.16, 9.21], [-1.96, 1.15, 10.72], [-3.96, -2.28, 10.8], [-3.92, 0.02, 12.29], [-0.03, -0.01, 12.27], [-1.97, -1.14, 14.52], [-5.92, -1.14, 14.52], [-3.95, -2.28, 16.77], [-1.97, 1.14, 16.77], [-0.0, 0.0, 18.25], [-3.95, 0.0, 18.25], [-1.97, -1.14, 19.73], [-5.92, -1.14, 19.73], [-1.97, 1.14, 21.99], [-3.95, -2.28, 21.99], [-3.99, -0.02, 24.19], [-13.79, -3.41, 24.15], [-5.93, -1.15, 25.81], [-3.93, 2.28, 25.69], [-1.96, 1.15, 27.15], [-3.89, -2.25, 27.3], [-3.77, 0.1, 29.17], [-9.96, -3.47, 7.35], [-11.81, -4.54, 9.28], [-7.93, -4.57, 9.21], [-7.88, -2.27, 10.72], [-9.88, -5.7, 10.8], [-9.83, -3.39, 12.29], [-5.95, -3.43, 12.27], [-7.89, -4.56, 14.52], [-11.84, -4.56, 14.52], [-9.86, -5.69, 16.77], [-7.89, -2.28, 16.77], [-5.92, -3.42, 18.25], [-9.86, -3.42, 18.25], [-7.89, -4.56, 19.73], [-11.84, -4.56, 19.73], [-7.89, -2.28, 21.99], [-9.86, -5.69, 21.99], [-9.88, -3.43, 24.15], [-7.84, 0.03, 24.22], [-11.85, -4.57, 25.69], [-9.84, -1.13, 25.67], [-7.94, -2.31, 27.2], [-11.82, -2.27, 27.18], [-9.87, -3.44, 29.07], [-4.08, 2.07, 56.65], [-4.56, -0.49, 56.45], [-3.58, 2.36, 54.2], [-1.14, 1.49, 53.99], [-5.14, 1.47, 51.19], [-2.7, 0.59, 50.92], [-13.55, -3.39, 48.71], [-2.18, 0.91, 48.45], [-4.09, 2.05, 45.77], [-4.55, -0.48, 45.5], [-3.57, 2.37, 43.29], [-1.13, 1.49, 43.03], [-5.14, 1.47, 40.36], [-2.7, 0.59, 40.09], [-13.55, -3.39, 37.88], [-2.18, 0.91, 37.61], [-4.1, 2.13, 34.76], [-4.58, -0.43, 34.6], [-3.6, 2.42, 32.27], [-1.13, 1.56, 32.06], [-8.03, -0.21, 56.65], [-8.51, -2.77, 56.45], [-7.53, 0.08, 54.2], [-5.09, -0.79, 53.99], [-9.08, -0.81, 51.19], [-6.64, -1.69, 50.92], [-5.66, 1.17, 48.71], [-6.12, -1.37, 48.45], [-8.03, -0.22, 45.77], [-8.5, -2.76, 45.5], [-7.51, 0.09, 43.29], [-5.08, -0.79, 43.03], [-9.08, -0.81, 40.36], [-6.64, -1.69, 40.09], [-5.66, 1.17, 37.88], [-6.12, -1.37, 37.61], [-8.06, -0.16, 34.88], [-8.53, -2.71, 34.69], [-7.59, 0.11, 32.38], [-5.15, -0.76, 32.18], [-11.97, -2.49, 56.65], [-12.45, -5.04, 56.45], [-11.48, -2.2, 54.2], [-9.03, -3.06, 53.99], [-13.03, -3.08, 51.19], [-10.59, -3.96, 50.92], [-9.6, -1.11, 48.71], [-10.07, -3.65, 48.45], [-11.98, -2.5, 45.77], [-12.44, -5.04, 45.5], [-11.46, -2.19, 43.29], [-9.02, -3.07, 43.03], [-13.03, -3.08, 40.36], [-10.59, -3.96, 40.09], [-9.6, -1.11, 37.88], [-10.07, -3.65, 37.61], [-12.03, -2.45, 34.79], [-12.5, -5.0, 34.53], [-11.45, -2.12, 32.34], [-8.98, -2.98, 32.22]], "relaxed_positions_A": [[-4.04, -0.05, 7.35], [-5.89, -1.12, 9.28], [-2.01, -1.16, 9.21], [-1.96, 1.15, 10.72], [-3.96, -2.28, 10.8], [-3.92, 0.02, 12.29], [-0.03, -0.01, 12.27], [-1.97, -1.14, 14.52], [-5.92, -1.14, 14.52], [-3.95, -2.28, 16.77], [-1.97, 1.14, 16.77], [0.0, 0.0, 18.25], [-3.95, 0.0, 18.25], [-1.97, -1.14, 19.73], [-5.92, -1.14, 19.73], [-1.97, 1.14, 21.99], [-3.95, -2.28, 21.99], [-3.97, -0.02, 24.25], [-13.79, -3.41, 24.23], [-5.92, -1.14, 25.79], [-3.93, 2.28, 25.71], [-1.96, 1.14, 27.16], [-3.9, -2.25, 27.26], [-3.78, 0.09, 29.12], [-9.96, -3.47, 7.35], [-11.81, -4.54, 9.28], [-7.93, -4.57, 9.21], [-7.88, -2.27, 10.72], [-9.88, -5.7, 10.8], [-9.83, -3.39, 12.29], [-5.95, -3.43, 12.27], [-7.89, -4.56, 14.52], [-11.84, -4.56, 14.52], [-9.86, -5.69, 16.77], [-7.89, -2.28, 16.77], [-5.92, -3.42, 18.25], [-9.86, -3.42, 18.25], [-7.89, -4.56, 19.73], [-11.84, -4.56, 19.73], [-7.89, -2.28, 21.99], [-9.86, -5.69, 21.99], [-9.87, -3.42, 24.22], [-7.85, 0.02, 24.27], [-11.85, -4.56, 25.71], [-9.84, -1.13, 25.7], [-7.92, -2.3, 27.19], [-11.82, -2.27, 27.2], [-9.84, -3.41, 29.04], [-4.12, 2.08, 56.56], [-4.6, -0.48, 56.36], [-3.62, 2.37, 54.11], [-1.18, 1.5, 53.9], [-5.17, 1.48, 51.1], [-2.74, 0.6, 50.84], [-13.59, -3.38, 48.63], [-2.22, 0.92, 48.36], [-4.13, 2.07, 45.68], [-4.59, -0.47, 45.42], [-3.61, 2.38, 43.21], [-1.17, 1.5, 42.94], [-5.17, 1.48, 40.27], [-2.74, 0.6, 40.0], [-13.59, -3.38, 37.79], [-2.22, 0.92, 37.53], [-4.1, 2.12, 34.74], [-4.57, -0.43, 34.6], [-3.62, 2.4, 32.24], [-1.16, 1.54, 32.03], [-8.07, -0.2, 56.56], [-8.55, -2.75, 56.36], [-7.57, 0.09, 54.11], [-5.12, -0.77, 53.9], [-9.12, -0.79, 51.1], [-6.68, -1.67, 50.84], [-5.7, 1.18, 48.63], [-6.16, -1.36, 48.36], [-8.07, -0.21, 45.68], [-8.54, -2.75, 45.42], [-7.55, 0.1, 43.21], [-5.11, -0.78, 42.94], [-9.12, -0.79, 40.27], [-6.68, -1.67, 40.0], [-5.7, 1.18, 37.79], [-6.16, -1.36, 37.53], [-8.07, -0.17, 34.83], [-8.55, -2.73, 34.66], [-7.59, 0.1, 32.33], [-5.14, -0.77, 32.17], [-12.01, -2.47, 56.56], [-12.49, -5.03, 56.36], [-11.51, -2.19, 54.11], [-9.07, -3.05, 53.9], [-13.07, -3.07, 51.1], [-10.63, -3.95, 50.84], [-9.64, -1.1, 48.63], [-10.11, -3.64, 48.36], [-12.02, -2.49, 45.68], [-12.48, -5.03, 45.42], [-11.5, -2.18, 43.21], [-9.06, -3.06, 42.94], [-13.07, -3.07, 40.27], [-10.63, -3.95, 40.0], [-9.64, -1.1, 37.79], [-10.11, -3.64, 37.53], [-12.02, -2.45, 34.74], [-12.49, -5.0, 34.49], [-11.46, -2.13, 32.29], [-8.99, -2.98, 32.18]], "largest_force_eV_per_A": 0.054}, "notes_on_the_results": {"warnings": ["TlErS₂'s bare levels, and so the dipole, are those of its partly filled plane, and may be far from a real surface's. So may the line-up, where the crystals hardly bond.", "The calculated cell of GeSe differs in shape from its measured one by over 5%, so the fit and the strains may not be the real crystal's."]}, "run_times": ["structure search with the learned potential PET-MAD and D3 (108 atoms): 151 s on 16 vCPUs (AMD EPYC).", "r²SCAN+rVV10 potentials and edges of a bulk crystal in our DFT code, 2 runs (4 to 8 atoms): 5 to 7 s each on 16 vCPUs (AMD EPYC).", "HSE06 band edges of a bulk crystal in our DFT code (4 atoms): 23 s on 16 vCPUs (AMD EPYC).", "HSE06 band edges of a bulk crystal in our DFT code (8 atoms): 10 s on 16 vCPUs (AMD EPYC).", "r²SCAN+rVV10 relaxation of a slab in our DFT code, 3 runs (48 to 108 atoms): 83 to 341 s each on 16 vCPUs (AMD EPYC, Intel Xeon).", "r²SCAN+rVV10 single point of a slab in our DFT code, 3 runs (48 to 108 atoms): 39 to 205 s each on 16 vCPUs (Intel Xeon)."]}